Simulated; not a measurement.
{"formula": "YRuCu", "space_group": "Cmcm", "property": "electric field gradients and quadrupole couplings", "method": {"name": "r²SCAN", "program": "dft", "known_error": "In our tests on 74 crystals, 83 quadrupole couplings of various elements lay typically 10% from the measured ones, and within 25% four times in five, though small ones can be far off."}, "notes": ["The gradients are for atoms at rest. Vzz is the tensor's principal value of largest size. A coupling is the size of eQVzz/h, for the isotope's tabulated quadrupole moment Q (Stone, IAEA, INDC(NDS)-0833, 2021)."], "caution": "Some of these results are doubtful; see the notes after them.", "structure": {"cell": {"a": 4.338, "b": 9.512, "c": 5.125}, "sites": [["Y", "4c", 0, 0.2918, 0.25], ["Ru", "4a", 0, 0, 0], ["Cu", "4c", 0, 0.5753, 0.25]], "relaxed_in": "r²SCAN", "starting_structure": "a calculated one from the Alexandria database"}, "values": {"sites": {"Y": {"Vzz_1e21_V_per_m2": -7.56, "asymmetry": 0.34}, "Ru": {"Vzz_1e21_V_per_m2": -7.15, "asymmetry": 0.74, "isotope": "101Ru", "quadrupole_coupling_size_MHz": 79.5, "highest_NQR_line_MHz": 22.0}, "Cu": {"Vzz_1e21_V_per_m2": -5.8, "asymmetry": 0.88, "Vzz_axis": "along a", "isotope": "63Cu", "quadrupole_coupling_size_MHz": 30.9, "highest_NQR_line_MHz": 17.3}}}, "ground_state": {"method": "r²SCAN", "program": "dft", "energy_above_hull_meV_per_atom": 69, "magnetic_order": "none"}, "notes_on_the_results": {"notes": ["By Löwdin's projections, Cu's d orbitals hold 9.66 electrons, and dxy + dx²−y² − (dxz + dyz)/2 − dz² is +0.04, with z along the axis of Vzz. These counts move charge from anions to cations, so they compare only between sites with like neighbours, and to about 0.03 electron. A positive imbalance makes Vzz more positive, but uneven p orbitals, which aren't counted, often outweigh it.", "At Y and Ru, a coarser mesh of k-points may change the gradient by up to a quarter, or by 0.04 × 10²¹ V/m² where it is small.", "Where the asymmetry is near 1, Vzz's sign and axis say little.", "The remaining notes are on the crystal's structure and ground state.", "The crystal lies 69 meV per atom above another structure of this formula, one from Alexandria in space group Imma."]}, "run_times": {"this_property": ["r²SCAN single point with electric field gradients, 2 runs (6 atoms): 17 s (1,920 k-points) and 22 s (3,900 k-points) on 16 vCPUs (Intel Xeon).", "r²SCAN single point (6 atoms, 864 k-points): 32 s on 4 vCPUs (Intel Xeon).", "Together these used 13 vCPU-minutes."]}}